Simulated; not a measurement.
{"formula": "Mn3FeIr12", "space_group": "P4/mmm", "property": "Mössbauer parameters", "of": {"nucleus": "193Ir"}, "method": {"name": "r²SCAN", "program": "dft", "known_error": "These runs use the DFT code's usual PAW data, as the ground state did."}, "notes": ["The hyperfine field rests on the calculated magnetic order, leaves out its orbital and dipolar parts, which can be as large, and isn't given as a value. It has hardly been tested at this nucleus, and may be several times off.", "Spin–orbit coupling is left out, which can move the gradients at and beside Ir. In our tests it moved some heavy elements' by next to nothing, and Bi's in Bi₂Se₃ by over half.", "The gradients are those of the magnetic state, whose order, uneven filling of the orbitals or slight distortion can give a site a gradient or an asymmetry that the structure's symmetry forbids.", "The remaining notes are on the crystal's structure and ground state.", "r²SCAN puts the magnetic metals Cr, Fe and Co too low in energy beside many of their compounds, so one that has been made can seem unstable, most of all where that element is among its competing phases.", "r²SCAN can give a metal moments that are too large, or that the real one lacks, and can choose the wrong order."], "caution": "Some of these results are doubtful; see the notes after them.", "structure": {"cell": {"a": 3.813, "c": 15.296}, "sites": [["Mn", "1a", 0, 0, 0], ["Mn", "2g", 0, 0, 0.2511], ["Fe", "1b", 0, 0, 0.5], ["Ir", "1c", 0.5, 0.5, 0], ["Ir", "1d", 0.5, 0.5, 0.5], ["Ir", "2h", 0.5, 0.5, 0.2504], ["Ir", "4i", 0, 0.5, 0.1254], ["Ir", "4i", 0, 0.5, 0.376]], "relaxed_in": "r²SCAN", "starting_structure": "a calculated one from the Alexandria database"}, "values": {"sites": {"Ir1": {"isomer_shift_mm_per_s": 0.44, "quadrupole_splitting_mm_per_s": -0.87, "Vzz_1e21_V_per_m2": -5.62, "asymmetry": 0, "Vzz_axis": "along c", "contact_hyperfine_field_T": null}, "Ir2": {"isomer_shift_mm_per_s": 0.39, "quadrupole_splitting_mm_per_s": -0.98, "Vzz_1e21_V_per_m2": -6.38, "asymmetry": 0, "Vzz_axis": "along c", "contact_hyperfine_field_T": null}, "Ir3": {"isomer_shift_mm_per_s": 0.44, "quadrupole_splitting_mm_per_s": -1.01, "Vzz_1e21_V_per_m2": -6.56, "asymmetry": 0, "Vzz_axis": "along c", "contact_hyperfine_field_T": null}, "Ir4": {"isomer_shift_mm_per_s": 0.45, "quadrupole_splitting_mm_per_s": -0.42, "Vzz_1e21_V_per_m2": -2.61, "asymmetry": 0.5, "Vzz_axis": "at right angles to c", "contact_hyperfine_field_T": null}, "Ir5": {"isomer_shift_mm_per_s": 0.43, "quadrupole_splitting_mm_per_s": -0.78, "Vzz_1e21_V_per_m2": -4.98, "asymmetry": 0.25, "Vzz_axis": "at right angles to c", "contact_hyperfine_field_T": null}}, "mean_isomer_shift_mm_per_s": 0.44}, "ground_state": {"method": "r²SCAN", "program": "dft", "energy_above_hull_meV_per_atom": 25, "magnetic_order": "ferrimagnetic"}, "notes_on_the_results": {"notes": ["The parameters are for atoms at rest. Velocities are for the γ ray of 73 keV. The splitting has the sign of eQVzz, for the ground level's tabulated quadrupole moment Q of +751 mb (Stone, IAEA, INDC(NDS)-0833, 2021). A site's number counts its element's sites in the structure's order.", "At Ir1, a coarser mesh of k-points changes the quadrupole splitting by 0.07 mm/s.", "At Ir1 the calculation gives a contact hyperfine field of −42.4 T, counted as positive along the crystal's net spin moment.", "At Ir2 the calculation gives a contact hyperfine field of −29.5 T, counted as positive along the crystal's net spin moment.", "At Ir3 the calculation gives a contact hyperfine field of +41.4 T, counted as positive along the crystal's net spin moment.", "At Ir4, a coarser mesh of k-points changes the quadrupole splitting by 0.04 mm/s.", "At Ir4 the calculation gives a contact hyperfine field of −2.3 T, counted as positive along the crystal's net spin moment.", "At Ir5 the calculation gives a contact hyperfine field of +11.7 T, counted as positive along the crystal's net spin moment.", "By Löwdin's projections in the DFT code, Ir1's d orbitals hold 7.95 electrons, and dxy + dx²−y² − (dxz + dyz)/2 − dz² is +0.10, with z along the axis of Vzz; Ir2's d orbitals hold 7.96 electrons, and dxy + dx²−y² − (dxz + dyz)/2 − dz² is +0.11, with z along the axis of Vzz; Ir3's d orbitals hold 7.95 electrons, and dxy + dx²−y² − (dxz + dyz)/2 − dz² is +0.10, with z along the axis of Vzz. These counts move charge from anions to cations, so they compare only between sites with like neighbours, and to about 0.03 electron. A positive imbalance makes Vzz more positive, but uneven p orbitals, which aren't counted, often outweigh it.", "The isomer shift is against Ir metal, from the density at the nucleus by a straight line that is fitted to the measured shifts of 7 sites. So few sites make the known error itself unsure, and five of them are complex ions, which we calculated in salts of our own choice."]}, "run_times": {"this_property": ["r²SCAN single point with electric field gradients (16 atoms, 864 k-points, spin-polarised): 83 s on 16 vCPUs (Intel Xeon).", "r²SCAN single point with electric field gradients on a coarser k-mesh as a check (16 atoms, 392 k-points, spin-polarised): 2.8 min on 4 vCPUs (Intel Xeon).", "r²SCAN single point (16 atoms, 1,176 k-points, spin-polarised): 2.3 min on 16 vCPUs (AMD EPYC).", "Together these used 71 vCPU-minutes."]}}